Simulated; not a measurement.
{"formula": "Ti2Ni3Si", "space_group": "P6_3/mmc", "property": "magnetic ground state among collinear orders", "method": {"name": "r²SCAN", "program": "dft", "known_error": "On metals with no moment on V to Ni or in an f shell in our tests, it told rightly whether a magnet has a net moment or is an antiferromagnet in 4 of 7, gave moments to 7 of 18 that have no magnetic order, and made weak magnets' moments several times too large. Its competing phases and elements may have used any of our builds. Put on one zero, their energies agreed within 0.13 meV per atom in nine of ten, but about one magnetic run in fifty ended in another state."}, "notes": ["The moments are spins alone, and a site's is that within a sphere whose radius is about 0.4 of its atom's shortest bond.", "The polarisation is averaged over about 0.1 eV.", "r²SCAN can give a metal moments that are too large, or that the real one lacks, and can choose the wrong order."], "caution": "Some of these results are doubtful; see the notes after them.", "values": {"magnetic_order": "ferromagnetic", "kind_of_order_is_decided_in_this_method": true, "net_moment_μB_per_formula_unit": 1.63, "magnetisation_T": 0.26, "site_moments_μB": {"Ti": 0.57, "Ni": 0.07}, "spin_polarisation_at_fermi_level_percent": 42, "list_of_orders": [{"order": "parallel spins", "energy_meV_per_magnetic_atom": 0}, {"order": "spins opposed in half of the Ti–Ti pairs at 2.92 Å and half at 5.61 Å (0.4 μB on Ti)", "energy_meV_per_magnetic_atom": 8.3}, {"order": "spins opposed in 1/3 of the Ti–Ti pairs at 2.92 Å and all at 5.61 Å", "energy_meV_per_magnetic_atom": 10.9}, {"order": "spins opposed in 1/3 of the Ti–Ti pairs at 2.92 Å and 2/3 at 5.61 Å", "energy_meV_per_magnetic_atom": 11.2}]}, "structure": {"cell": {"a": 4.794, "c": 7.462}, "sites": [["Ti", "4f", "1/3", "2/3", 0.0622], ["Ni", "6h", 0.8305, 0.661, 0.25], ["Si", "2a", 0, 0, 0]], "relaxed_in": "r²SCAN", "starting_structure": "a calculated one from the Materials Project"}, "ground_state": {"method": "r²SCAN", "program": "dft", "energy_above_hull_meV_per_atom": 19}, "notes_on_the_results": {"notes": ["By their coarse meshes of k-points, the list's energies can be several meV off.", "This is the lowest state found from 11 collinear starts. The list's distances and energies, per Ti, are from rougher runs with fewer k-points, on the structure relaxed from parallel spins. With the two compared states relaxed and with the full k-points, the best other state lies 4.8 meV per Ti higher. The list leaves out further states, from +17.6 up."]}}